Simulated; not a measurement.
{"formula": "Sc6CrSb2", "space_group": "P-62m", "property": "Mössbauer parameters", "of": {"nucleus": "121Sb"}, "method": {"name": "r²SCAN", "program": "dft", "known_error": "These runs use the DFT code's usual PAW data, as the ground state did."}, "notes": ["The parameters are for atoms at rest. Velocities are for the γ ray of 37.13 keV. The coupling is eQVzz, for the ground level's tabulated quadrupole moment Q of −543 mb (Stone, IAEA, INDC(NDS)-0833, 2021).", "The hyperfine field rests on the calculated magnetic order, leaves out its orbital and dipolar parts, and isn't given as a value. At Sb in Pd₂MnSb it was 15% too large (Phys. Rev. C 13, OSTI 7362589).", "Spin–orbit coupling is left out, which can move the gradients at and beside Sb. In our tests it moved some heavy elements' by next to nothing, and Bi's in Bi₂Se₃ by over half.", "The gradients are those of the magnetic state, whose order, uneven filling of the orbitals or slight distortion can give a site a gradient or an asymmetry that the structure's symmetry forbids.", "The remaining notes are on the crystal's structure and ground state.", "r²SCAN puts the magnetic metals Cr, Fe and Co too low in energy beside many of their compounds, so one that has been made can seem unstable, most of all where that element is among its competing phases.", "r²SCAN can give a metal moments that are too large, or that the real one lacks, and can choose the wrong order."], "structure": {"cell": {"a": 7.618, "c": 4.114}, "sites": [["Sc", "3f", 0.402, 0, 0], ["Sc", "3g", 0.762, 0, 0.5], ["Cr", "1a", 0, 0, 0], ["Sb", "2d", "1/3", "2/3", 0.5]], "relaxed_in": "r²SCAN", "starting_structure": "a calculated one from the Alexandria database"}, "values": {"sites": {"Sb": {"isomer_shift_mm_per_s": 1.79, "quadrupole_coupling_mm_per_s": -0.76, "Vzz_1e21_V_per_m2": 1.73, "asymmetry": 0, "Vzz_axis": "along c", "contact_hyperfine_field_T": null}}}, "ground_state": {"method": "r²SCAN", "program": "dft", "energy_above_hull_meV_per_atom": 7, "magnetic_order": "ferrimagnetic"}, "notes_on_the_results": {"notes": ["At Sb the calculation gives a contact hyperfine field of +1.9 T, counted as positive along the crystal's net spin moment.", "By Löwdin's projections in the DFT code, Sb's valence shell holds 1.58 s and 4.18 p electrons, of which the p orbital along the axis of Vzz holds 1.39 electrons, and the two across it 1.40 each on average. These counts move charge from anions to cations, so they compare only between sites with like neighbours, and to about 0.03 electron. In our tests an imbalance of under 0.2 electron followed the gradient poorly. In a few test crystals an s electron was worth about −19 mm/s of shift, and a p electron +1.", "The isomer shift is against InSb, from the density at the nucleus by a straight line that is fitted to the measured shifts of 16 sites. How well it ranks similar crystals hasn't been tested."]}, "run_times": {"this_property": ["r²SCAN single point with electric field gradients (9 atoms, 2,420 k-points, spin-polarised): 3.5 min on 16 vCPUs (Intel Xeon).", "r²SCAN single point with electric field gradients on a coarser k-mesh as a check (9 atoms, 1,296 k-points, spin-polarised): 5.5 min on 4 vCPUs (Intel Xeon).", "r²SCAN single point (9 atoms, 588 k-points, spin-polarised): 2.9 min on 4 vCPUs (Intel Xeon).", "Together these used 90 vCPU-minutes."]}}